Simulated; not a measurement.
{"title": "Selective deposition: binding and first reactions of WCl₅ [tungsten pentachloride] on bare Co(0001)", "notation": "A star marks what is bound to the surface.", "series": [{"series": "Selective deposition: WCl₅ [tungsten pentachloride] on each surface", "what_changes": "the surface"}, {"series": "Selective deposition: each precursor on bare Co(0001)", "what_changes": "the precursor"}], "method": {"slab": "The slab was cut from the bulk crystal, with 4 atomic layers. The lowest 2 are held at the bulk's places. For this record DFT relaxed all but the 32 held atoms of the slab's 64 (Co₆₄), in a periodic cell of 9.85 by 9.85 Å at 120° (0.84 nm²) that is 25 Å high.", "dft": "Plane-wave PAW DFT in our DFT code, with a cutoff of 510 eV (around which the plane waves fade out), a 3×3 mesh of k-points shifted from Γ by 0.5 and 0.5 of a step, Gaussian smearing of 0.2 eV and a dipole correction. Each gas is one molecule in a box, at the same cutoff. Structures were converged on r²SCAN+rVV10's own forces, to 0.03 eV/Å unless a doubt says otherwise, by our optimiser, in which a learned potential only chooses the next point. Each energy is then a single point with a search for lower electronic states, magnetic ones included. That search keeps the slab's magnetic order.", "search_for_poses": "Poses of the whole molecule were proposed by the learned potential PET-MAD-S 1.6.0, the learned potential PET-OMat-S 1.0.0 and another learned potential, from 288 starts and by brief heating. DFT relaxed 6 of the lowest. The bound state is the lowest that stayed whole, of those and of the reactions' own starts, and a lower one may exist.", "search_for_reactions": "The sorts of reaction were chosen by rule, from the molecule's groups and the face's sites. Each was searched with the potential PET-OMat (PET-OMat-S 1.0, learned from PBE with spin), with D3(BJ) added, from many docked starts at a few sites of each kind and from the lowest poses, by climbing from half-made bonds and by driving them. DFT followed the likeliest paths of the likeliest sorts, going by their tops and by how firmly their products are held. A product is its own path's, and a lower one may lie at another site. A saddle has a negative curvature in DFT, and was followed down on both sides. No barrier was searched for between the gas, the bound state and a path's own start. A lower path, or another reaction altogether, may exist.", "warnings": "The optimiser's points go through the program's interface for dynamics, which can warn of a trajectory's energy whenever the search jumps to an unrelated structure. A real change of electronic state at a given structure shows against its single point, and is then listed as a doubt.", "states": "All of these are r²SCAN+rVV10's, unless a key names another method. An atom's number is its place in the cell, and a bonded neighbour is any atom within about 1.3 times the sum of the covalent radii, which at a saddle can be a mere contact. Energies count from the surface before the step, with any arriving gas far away. An imaginary wavenumber is from DFT's curvature along a direction that the optimiser's model gave, so its size is a lower limit. Atoms' moments are Hirshfeld's. Where a molecule has no bound empty level, its LUMO is a state of its box. A d band's centre is taken from 10 eV below the Fermi level to 5 eV above. The dipole is the whole cell's, and is positive where its positive end is on top. Lists of vibrations hold the other atoms still, and so can give a smaller imaginary one. Positions are those of the molecule and the atoms that hold it, with the vacuum along +z."}, "known_errors": ["This method's transition states missed our check against measurements: r²SCAN+rVV10 put 18 of 19, mostly of small molecules on silicon and metals, lower against the gas than experiments do, and was off by 0.38 eV on average (76% of their mean size, or 3.7 decades in a rate at 250 °C), and rev-vdW-DF2 by 0.30 eV (59%). A second check judged r²SCAN+rVV10's mean errors by pass marks that we fixed beforehand. Its measurements are mostly of small molecules, and its desorptions mostly of weakly bound ones, near 200 K. The 55 free-energy barriers to desorption from metals were 22% off, mostly too high, which passes, but is no better than guessing one value for all (rev-vdW-DF2 was 30% off, mostly too low, and misses). Without Au and Ag r²SCAN+rVV10's error is 32%, which would miss. The 31 on bare oxides and graphite were 18% off, which passes (rev-vdW-DF2 was 29% off, and misses). The 20 prefactors of desorption were 1.5 decades off, mostly too high, which only just passes, but is no better than guessing one value for all. The 16 free-energy barriers to a first reaction on metals were 26% off, mostly too low, which misses (rev-vdW-DF2 was 26% off, mostly too low, and misses). The 14 free-energy barriers to a layer's decomposition on metals were 51% off, mostly too high, which misses, and is no better than guessing one value for all (rev-vdW-DF2 was 50% off, and misses). The worst was four times too high, in a perfect layer that left its fragments no free site, and 3 more layers gave no value. The 10 chances that a precursor reacts at a collision were 4.2 decades off, too high in 8, which misses, and is no better than guessing one value for all (rev-vdW-DF2 was 4.0 decades off, too high in 8, and misses). About half of those references are our estimates from the dose that saturates a face, whereas the calculation is for its best site. The 12 chances that H₂ or CH₄ reacts at a collision with a metal were 1.6 decades off, too high in 12, which passes (rev-vdW-DF2 was 1.0 decades off, too high in 10, and passes). The 43 full layers' densities were 27% off, which misses. On metals the outcome was right for 42 of 43 molecules that react on heating, and 18 of 27 that leave whole, which misses. Another 5 of its slowest cases hadn't ended. No rate was checked for a precursor of Mo, Ru or Hf, on a native oxide, or for any precursor on a layer.", "In r²SCAN+rVV10, 39 bound states moved by 0.02 eV on average (1% of the binding), and by 0.2 eV at most. The tops of 34 fastest reactions moved by 0.11 eV (11% of the barrier): four were lower by 0.1 to 0.5 eV, and three were higher, the worst by 0.8 and 1.2 eV. Once a slower reaction's top fell by 0.5 eV, which made it the fastest. Both searches share their potentials and their rules for sites, so they can miss the same path.", "Four cases with cobalt's spin, three of them on its oxide, were repeated in VASP as r²SCAN+rVV10 single points. Of their 14 energies, 12 agree within 0.03 eV (by 1% of their mean size, on average). The other two are 0.4 and 1.1 eV higher in VASP (32% and 24%), which kept another spin in the first, and probably another electronic state in the second. Two repeats on the metal didn't finish.", "Outside the rates, energies are electronic ones, extrapolated to no smearing, with no zero-point, thermal or entropy terms and no spin–orbit coupling. They hold for this slab and coverage, and the slab's size wasn't varied for this case.", "The face is one ideal slab, without steps, defects or impurities other than any that its description names, and it carries one such molecule in each cell.", "These are calculated steps on ideal slabs, and no forecast of whether or where a film grows, even where the methods agree. A rule that we built on such steps called 22 of 50 published cases of selective deposition rightly (44%), where always saying “no selectivity” gets 25."], "doubts": ["Some of these results are doubtful; see the notes after them."], "binding": {"value": {"quantity": "adsorption energy, which is negative where it binds. With its sign turned it's the barrier to desorption, if none lies in the way of adsorption", "eV": {"r²SCAN+rVV10": -4.16, "optB88-vdW": -3.7, "rev-vdW-DF2": -3.77, "RPBE": -1.55}, "agreement": "The slab's 3 methods with dispersion agree on the sign, and span 0.46 eV, or 11% of r²SCAN+rVV10's value. RPBE, without dispersion, has the same sign as r²SCAN+rVV10."}, "relaxed_poses_above_the_lowest_in_r²SCAN+rVV10_eV": "0.00, 0.09, 0.18, 0.21, 0.21, 0.23. These are the relaxations' own energies, before any search for a lower magnetic state.", "held_by": "4 bonds between its W and the face's Co and 7 bonds between its Cl and the face's Co", "shortest_distances_Å": {"its W to the face's Co": 2.46, "its Cl to the face's Co": 2.32}, "its_most_stretched_bond": "W–Cl, by 12%", "states": {"the surface alone": {"bonded_neighbours_Å": {"Co58": "9 Co at 2.39 to 2.46", "Co59": "9 Co at 2.39 to 2.46"}, "bader_charges_e": {"Co58": -0.02, "Co59": -0.02}, "moments_muB": {"cell": 114.57, "Co58": 1.8, "Co59": 1.8}, "work_function_eV": 5.11, "d_band_centres_from_the_fermi_level_eV": {"Co58": -1.72, "Co59": -1.72}, "cell's_moment_by_method_muB": {"r²SCAN+rVV10": 114.6, "rev-vdW-DF2": 106.6, "optB88-vdW": 106.2, "RPBE": 107.5}, "dipole_e_Å": 0.02}, "the free molecule": {"bonded_neighbours_Å": {"W65": "Cl70 2.23, Cl69 2.23, Cl67 2.24, Cl68 2.31, Cl66 2.31"}, "bader_charges_e": {"W65": 2.25}, "moments_muB": {"molecule": 1.0, "W65": 0.74}, "homo_lumo_gap_eV": {"r²SCAN+rVV10": 0.53}}, "the bound molecule": {"bonded_neighbours_Å": {"Co58": "9 Co at 2.39 to 2.52, Cl68 2.40, W65 2.57", "Co59": "9 Co at 2.32 to 2.52, W65 2.46", "W65": "Cl67 2.33, Cl69 2.40, Cl68 2.46, Cl70 2.49, Cl66 2.50, Co59 2.46, Co58 2.57, Co54 2.92, Co63 2.98"}, "bader_charges_e": {"Co58": 0.01, "Co59": -0.07, "W65": 1.59, "sum over the atoms from the gas": -1.13}, "moments_muB": {"cell": 113.04, "Co58": 1.58, "Co59": 1.54, "W65": -1.47}, "work_function_eV": 5.44, "dipole_e_Å": -0.14}}, "vibrations": {"method": "r²SCAN+rVV10, harmonic, with imaginary wavenumbers written as negative", "moving_atoms": "Cl5W", "zero_point_energy_less_the_reactants_eV": 0.01, "wavenumbers_per_cm": [345, 279, 242, 234, 225, 206, 205, 188, 169, 140, 121, 117, 107, 103, 76, 65, 38, 37]}, "positions_Å": "Co54 -2.46 11.34 12.13; Co55 -3.74 13.51 12.05; Co58 0.04 11.35 12.03; Co59 -1.26 13.50 11.89; Co60 -2.47 15.65 12.06; Co62 2.47 11.37 12.06; Co63 1.21 13.56 12.09; Co64 0.01 15.66 12.04; W65 -0.75 12.63 14.12; Cl66 -2.63 14.27 14.07; Cl67 -0.71 12.84 16.45; Cl68 1.10 11.01 14.17; Cl69 -2.35 10.86 14.40; Cl70 0.80 14.57 14.15"}, "reactions": [{"sort": "scission of its W–Cl bond", "equation": "WCl₅ → WCl₄* + Cl*", "reacting_bonds": {"where_the_path's_search_began": "with the molecule's W brought to a Co atom bonded to nine Co, and its Cl to a Co atom bonded to nine Co", "bonds_to_break": ["W65–Cl67"], "pairs_that_the_search_drew_together": ["W65–Co52", "Cl67–Co64"]}, "outcome": "One saddle was found on the path. The product has a lower form, which a learned potential found and DFT relaxed, and the way to it wasn't calculated. The reaction energy is that form's.", "doubts": ["Some of these results are doubtful; see the notes after them."], "values": [{"quantity": "barrier, from the bound molecule to the highest saddle", "eV": {"r²SCAN+rVV10": 0.14, "optB88-vdW": 0.11, "rev-vdW-DF2": 0.13, "RPBE": 0.08}, "agreement": "The slab's 3 methods with dispersion span 0.03 eV, or 21% of r²SCAN+rVV10's value."}, {"quantity": "energy of the highest saddle, from the reactants apart", "eV": {"r²SCAN+rVV10": -4.03, "optB88-vdW": -3.59, "rev-vdW-DF2": -3.64, "RPBE": -1.46}, "agreement": "The slab's 3 methods with dispersion agree on the sign, and span 0.44 eV, or 11% of r²SCAN+rVV10's value. RPBE, without dispersion, has the same sign as r²SCAN+rVV10."}, {"quantity": "reaction energy with all the products on the surface, from the reactants apart", "eV": {"r²SCAN+rVV10": -4.63, "optB88-vdW": -4.18, "rev-vdW-DF2": -4.25, "RPBE": -1.85}, "agreement": "The slab's 3 methods with dispersion agree on the sign, and span 0.45 eV, or 10% of r²SCAN+rVV10's value. RPBE, without dispersion, has the same sign as r²SCAN+rVV10."}], "notes": ["Where two minima follow each other on the path, the saddle between them wasn't located. They can differ in conformation or in bonding.", "In the potential, 2 of the 42 paths that were found reached the product with no saddle.", "optB88-vdW's values are less sure, since the program warned of the path's end and the settled product (changed order).", "rev-vdW-DF2's values are less sure, since the program warned of the path's end and the settled product (changed order).", "RPBE's values are less sure, since the program warned of the path's end and the settled product (changed order)."], "states": [{"state": "the path's start", "is": "a minimum", "energy_eV": -3.93, "lengths_Å": {"W65–Cl67": 2.47, "W65–Co52": 2.5, "Cl67–Co64": 2.49}, "other_bonds_since_the_reactants": "Co49–Cl67, Co51–Cl68, Co52–Cl67, Co53–W65, Co53–Cl66, Co54–Cl66, Co56–W65, Co56–Cl69 and 3 more formed"}, {"state": "intermediate 1", "is": "a minimum", "energy_eV": -4.06, "lengths_Å": {"W65–Cl67": 2.55, "W65–Co52": 3.24, "Cl67–Co64": 3.06}, "bonded_neighbours_Å": {"Co52": "Cl67 2.37, 9 Co at 2.42 to 2.47", "Co64": "9 Co at 2.38 to 2.50", "W65": "Cl70 2.34, Cl69 2.40, Cl68 2.42, Cl66 2.54, Cl67 2.55, Co53 2.36, Co56 2.68, Co57 2.71", "Cl67": "Co52 2.37, Co49 2.41, W65 2.55"}, "bader_charges_e": {"Co52": 0.15, "Co64": 0.04, "W65": 1.6, "Cl67": -0.56, "sum over the atoms from the gas": -1.11}, "moments_muB": {"cell": 115.41, "Co52": 1.81, "Co64": 1.84, "W65": 0.34, "Cl67": 0.07}, "work_function_eV": 5.61, "dipole_e_Å": -0.21, "other_bonds_since_the_reactants": "Co49–Cl67, Co52–Cl67, Co53–W65, Co54–Cl66, Co56–W65, Co56–Cl68, Co57–W65, Co57–Cl69 and 1 more formed"}, {"state": "the saddle", "is": "a saddle", "energy_eV": -4.03, "lengths_Å": {"W65–Cl67": 2.85, "W65–Co52": 3.19, "Cl67–Co64": 2.62}, "imaginary_wavenumber_per_cm": 77, "bonded_neighbours_Å": {"Co52": "Cl67 2.35, 9 Co at 2.41 to 2.50", "Co64": "9 Co at 2.42 to 2.50, Cl67 2.62", "W65": "Cl70 2.32, Cl69 2.36, Cl68 2.41, Cl66 2.57, Cl67 2.85, Co53 2.33, Co56 2.71, Co57 2.78", "Cl67": "Co52 2.35, Co49 2.37, Co64 2.62, W65 2.85"}, "bader_charges_e": {"Co52": 0.15, "Co64": 0.09, "W65": 1.57, "Cl67": -0.57, "sum over the atoms from the gas": -1.14}, "moments_muB": {"cell": 115.62, "Co52": 1.82, "Co64": 1.83, "W65": 0.47, "Cl67": 0.09}, "work_function_eV": 5.51, "dipole_e_Å": -0.17, "other_bonds_since_the_reactants": "Co49–Cl67, Co53–W65, Co54–Cl66, Co56–W65, Co56–Cl68, Co57–W65, Co57–Cl69 and Co58–Cl66 formed"}, {"state": "the path's end", "is": "a minimum", "energy_eV": -4.26, "lengths_Å": {"W65–Cl67": 3.91, "W65–Co52": 3.67, "Cl67–Co64": 2.25}, "bonded_neighbours_Å": {"Co52": "Cl67 2.38, 9 Co at 2.44 to 2.53", "Co64": "Cl67 2.25, 9 Co at 2.39 to 2.54", "W65": "Co53 2.28, Co57 2.66, Co58 2.86, Co56 2.98, Cl70 2.28, Cl68 2.41, Cl69 2.43, Cl66 2.53", "Cl67": "Co64 2.25, Co52 2.38, Co49 2.40"}, "bader_charges_e": {"Co52": 0.17, "Co64": 0.13, "W65": 1.46, "Cl67": -0.55, "sum over the atoms from the gas": -1.3}, "moments_muB": {"cell": 115.81, "Co52": 1.87, "Co64": 1.76, "W65": 0.56, "Cl67": 0.1}, "work_function_eV": 5.24, "dipole_e_Å": -0.04, "other_bonds_since_the_reactants": "Co49–Cl67, Co52–Cl67, Co53–W65, Co54–Cl66, Co56–W65, Co56–Cl68, Co57–W65, Co57–Cl69 and 3 more formed"}, {"state": "the settled product", "bonded_neighbours_Å": {"Co52": "Cl67 2.34, 9 Co at 2.38 to 2.50", "Co64": "Cl67 2.38, 9 Co at 2.43 to 2.49", "W65": "Co57 2.18, Co56 3.04, Co62 3.04, Co53 3.08, Co58 3.08, Co60 3.11, Co61 3.12, Cl69 2.38, Cl70 2.38, Cl66 2.41, Cl68 2.43", "Cl67": "Co52 2.34, Co63 2.34, Co64 2.38"}, "bader_charges_e": {"Co52": 0.14, "Co64": 0.18, "W65": 1.43, "Cl67": -0.55}, "moments_muB": {"cell": 116.05, "Co52": 1.81, "Co64": 1.86, "W65": 0.6, "Cl67": 0.09}, "work_function_eV": 4.98, "dipole_e_Å": 0.08}], "vibrations_at_its_top": {"method": "r²SCAN+rVV10, harmonic, with imaginary wavenumbers written as negative", "moving_atoms": "Cl5W", "zero_point_energy_less_the_reactants_eV": 0.0, "wavenumbers_per_cm": [347, 301, 269, 239, 224, 195, 187, 179, 139, 129, 128, 127, 111, 102, 73, 41, 30, -71]}, "positions_Å": {"the saddle": "Co49 -3.69 9.28 12.04; Co52 -2.46 7.10 12.03; Co54 -2.46 11.36 12.07; Co56 -0.02 7.09 12.10; Co57 1.23 9.24 12.13; Co58 -0.02 11.39 12.08; Co64 -4.94 7.11 12.03; W65 -0.72 8.82 14.07; Cl66 -1.23 11.33 14.13; Cl67 -3.43 7.97 13.99; Cl68 -0.16 6.49 14.35; Cl69 1.54 9.40 14.46; Cl70 -1.36 8.95 16.30", "the settled product": "Co52 -2.45 7.12 12.01; Co53 -1.24 9.27 12.05; Co56 0.01 7.12 12.12; Co58 -9.88 11.37 12.05; Co60 -7.37 7.11 12.06; Co61 -6.15 9.23 12.06; Co62 -7.39 11.37 12.12; Co63 -3.70 4.96 12.01; Co64 -4.88 7.09 12.08; W65 -8.65 9.26 13.92; Cl66 -10.72 10.45 14.26; Cl67 -3.57 6.33 13.91; Cl68 -6.57 8.06 14.23; Cl69 -7.48 11.22 14.57; Cl70 -9.76 7.26 14.57"}, "notes_on_the_results": {"doubts": ["The program warned of the electronic state or energy of the path's end (lower energy magnetic state)."]}}], "rates": {"about": "Rates are by transition-state theory, from each named method's energies on r²SCAN+rVV10's structures, with a value for each temperature. The spread is the range of the methods' logarithms. rev-vdW-DF2 and optB88-vdW are close kin, so their agreement shows little. Gases are ideal, with their translation, rigid rotation, symmetry number and spin. Calculated vibrations are r²SCAN+rVV10's harmonic ones, of the whole molecule and of the surface's light atoms that it engages. A small imaginary one counts as real, and any under 50 cm⁻¹ is raised to that. Every site is taken to cover 0.2 nm², to match the calculated one, to ignore its neighbours and to trap each molecule that strikes it while it's empty. Desorption follows from that by detailed balance. “At once” marks a constant over kT/h, about 10¹³ s⁻¹, where this theory fails and no spread is given. A reaction's rate is how fast an unreacted site is converted for good, if that were its only reaction. A product can fall back until its by-product leaves, or until a further step uses it up, which is assumed to take a second. Only the time that a site spends unreacted is counted, so a rate can exceed that step's. The rate includes the wait for a molecule, so it can't exceed the collisions, and methods that all reach that limit may still differ on the barrier. Tunnelling, other conformers and a weakly bound molecule's free gliding are left out, so the spread isn't the whole error. These are single steps on an ideal face, and not rates of growth.", "celsius": [150, 250, 350, 450], "gas_pressure_Pa": 10, "log10_collisions_with_a_site_per_second": [4.1, 4.1, 4.0, 4.0], "the_whole_molecule": {"vibrations": "calculated", "entropy_of_adsorption_J_per_mol_K_at_250_C_and_1_bar": -194, "desorption": {"log10_prefactor_per_second_at_250_C": 18.0, "arrhenius_activation_energy_eV_at_250_C": {"r²SCAN+rVV10": 4.06, "rev-vdW-DF2": 3.67, "optB88-vdW": 3.6}, "log10_rate_constant_per_second": {"r²SCAN+rVV10": [-30.4, -21.1, -14.8, -10.3], "rev-vdW-DF2": [-25.7, -17.3, -11.7, -7.6], "optB88-vdW": [-24.8, -16.6, -11.1, -7.1], "spread": [5.6, 4.5, 3.7, 3.2]}}, "log10_share_of_sites_taken_if_it_did_not_react": {"r²SCAN+rVV10": [0.0, 0.0, 0.0, 0.0], "rev-vdW-DF2": [0.0, 0.0, 0.0, 0.0], "optB88-vdW": [0.0, 0.0, 0.0, 0.0], "spread": [0.0, 0.0, 0.0, 0.0]}}, "reactions": [{"equation": "WCl₅ → WCl₄* + Cl*", "note": "By r²SCAN+rVV10 at 350 °C its product mostly falls back, so its rate rests on the assumed further step, and would be higher if that is quicker, as when its parts move apart on the metal or one of them desorbs.", "vibrations": "calculated", "over_its_transition_state_from_the_bound_molecule": {"log10_prefactor_per_second_at_250_C": 12.4, "arrhenius_activation_energy_eV_at_250_C": {"r²SCAN+rVV10": 0.14, "rev-vdW-DF2": 0.13, "optB88-vdW": 0.11}, "log10_rate_constant_per_second": {"r²SCAN+rVV10": [10.7, 11.0, 11.2, 11.4], "rev-vdW-DF2": [10.8, 11.1, 11.3, 11.5], "optB88-vdW": [11.1, 11.3, 11.5, 11.6], "spread": [0.4, 0.3, 0.3, 0.2]}}, "log10_reverse_rate_constant_per_second": {"r²SCAN+rVV10": [5.3, 6.7, 7.6, 8.3], "rev-vdW-DF2": [5.3, 6.6, 7.6, 8.2], "optB88-vdW": [5.4, 6.8, 7.7, 8.3], "spread": [0.1, 0.2, 0.1, 0.1]}, "log10_rate_of_first_reaching_its_product_per_site_per_second": {"r²SCAN+rVV10": [4.1, 4.1, 4.0, 4.0], "rev-vdW-DF2": [4.1, 4.1, 4.0, 4.0], "optB88-vdW": [4.1, 4.1, 4.0, 4.0], "spread": [0.0, 0.0, 0.0, 0.0]}, "log10_rate_per_site_per_second": {"r²SCAN+rVV10": [4.1, 3.9, 3.5, 3.1], "rev-vdW-DF2": [4.1, 3.9, 3.6, 3.1], "optB88-vdW": [4.1, 4.0, 3.6, 3.2], "spread": [0.0, 0.1, 0.1, 0.1]}}]}, "notes_on_the_results": {"doubts": ["The program warned of the electronic state or energy of the bound molecule (changed order)."]}, "run_times": ["placing of the adsorbate's starts, by geometry alone: 3 s on 4 vCPUs (Intel Xeon).", "relaxations with a learned potential, and not DFT, 2 runs (70 atoms): 2 to 29 s each on one shared H100.", "anneals by molecular dynamics, and relaxations with a learned potential, and not DFT, 2 runs (70 atoms): 25 to 31 s each on one shared H100.", "search for poses with the learned potential PET-MAD-S 1.6.0 and D3 (70 atoms): 517 s on 16 vCPUs (AMD EPYC).", "search for poses with the learned potential PET-OMat-S 1.0.0 and D3 (70 atoms): 292 s on 16 vCPUs (AMD EPYC).", "r²SCAN+rVV10 relaxation in our DFT code, with the learned potential PET-OMat choosing the steps, 8 runs (64 to 70 atoms): 393 to 1,848 s each on 16 vCPUs (AMD EPYC, Intel Xeon).", "r²SCAN+rVV10 single point in our DFT code, with a search for lower electronic states, 7 runs (64 to 70 atoms): 295 to 679 s each on 16 vCPUs (AMD EPYC, Intel Xeon).", "r²SCAN+rVV10 relaxation of a molecule in our DFT code, with the learned potential PET-MAD choosing the steps (6 atoms): 146 s on 8 vCPUs (AMD EPYC).", "r²SCAN+rVV10 single point of a molecule in our DFT code, with a search for lower electronic states (6 atoms): 61 s on 8 vCPUs (AMD EPYC).", "search for the step's paths with the learned potential PET-OMat and D3(BJ) (70 atoms): 769 s on 32 vCPUs (AMD EPYC).", "r²SCAN+rVV10 search for saddles and their ends in our DFT code, with the learned potential PET-OMat choosing the steps (70 atoms): 5,109 s on 32 vCPUs (AMD EPYC).", "rev-vdW-DF2 single point in our DFT code, with a search for lower electronic states, 3 runs (64 to 70 atoms): 169 to 298 s each on 16 vCPUs (AMD EPYC, Intel Xeon).", "optB88-vdW single point in our DFT code, with a search for lower electronic states, 3 runs (64 to 70 atoms): 125 to 251 s each on 16 vCPUs (AMD EPYC).", "RPBE single point in our DFT code, with a search for lower electronic states, 3 runs (64 to 70 atoms): 110 to 2,151 s each on 16 vCPUs (AMD EPYC, Intel Xeon).", "rev-vdW-DF2 single point of a molecule in our DFT code, with a search for lower electronic states (6 atoms): 58 s on 8 vCPUs (AMD EPYC).", "optB88-vdW single point of a molecule in our DFT code, with a search for lower electronic states (6 atoms): 58 s on 8 vCPUs (AMD EPYC).", "RPBE single point of a molecule in our DFT code, with a search for lower electronic states (6 atoms): 73 s on 8 vCPUs (Intel Xeon).", "rev-vdW-DF2 single points on 3 structures in our DFT code, with a search for lower electronic states (70 atoms): 753 s on 16 vCPUs (AMD EPYC).", "optB88-vdW single points on 3 structures in our DFT code, with a search for lower electronic states (70 atoms): 925 s on 16 vCPUs (Intel Xeon).", "RPBE single points on 3 structures in our DFT code, with a search for lower electronic states (70 atoms): 932 s on 16 vCPUs (Intel Xeon).", "r²SCAN+rVV10 force constants by finite differences in our DFT code, 6 runs (70 atoms): 1,115 to 3,419 s each on 16 vCPUs (AMD EPYC, Intel Xeon).", "r²SCAN+rVV10 force constants by finite differences in our DFT code (6 atoms): 308 s on 8 vCPUs (AMD EPYC)."]}